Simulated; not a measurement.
{"formula": "V3Sn", "space_group": "Pm-3n", "property": "relaxed structure and ground state", "method": {"name": "revPBE", "program": "dft", "in_general": "The crystal is relaxed with density functional theory in a plane-wave PAW code, using revPBE, a GGA functional, with spin. DFT starts from a learned potential's guess (PET-MAD or PET-OMat) where that lies near the starting structure, and from the starting structure too where the guess goes far. A few collinear magnetic orders are tried wherever a moment survives, and the relaxation keeps the starting symmetry unless such an order lowers it. All this is at 0 K, for perfectly ordered crystals, without zero-point energy, spin–orbit coupling, a Hubbard U or long-range dispersion forces."}, "structure": {"cell": {"a": 4.99}, "sites": [["V", "6c", 0.25, 0, 0.5], ["Sn", "2a", 0, 0, 0]], "relaxed_in": "revPBE", "starting_structure": "a measured one from the Crystallography Open Database", "before_relaxation": {"space_group": "Pm-3n", "cell": {"a": 4.97}, "sites": [["V", "6c", 0.25, 0, 0.5], ["Sn", "2a", 0, 0, 0]]}}, "values": {"volume_Å3_per_atom": 15.53, "density_g_per_cm3": 7.26, "formation_energy_eV_per_atom": -0.053, "band_gap_eV": 0.0, "magnetic_order": "none"}, "measured": ["Measured at an unlisted temperature: a = 4.970 Å (Kanematsu, Transactions of the Japan Institute of Metals, 1986; COD 1540204). The relaxed volume is 1.2% larger."], "notes_on_the_results": {"notes": ["Relaxed V₃Sn: space group Pm-3n, 8 atoms in the primitive cell, 15.53 Å³ per atom, 7.26 g/cm³", "Neighbours: V has 10 V (2 at 2.49 and 8 at 3.06 Å) and 4 Sn at 2.79 Å. Sn has 12 V at 2.79 Å [icosahedron].", "Formation energy: −0.053 eV per atom, from bcc V (space group Im-3m) and grey Sn (space group Fd-3m).", "Magnetism: no moments. No lower state came from starting with parallel or opposed spins. The first, coarse run had moments, which died in the relaxation.", "Band gap (revPBE): none, so it is a metal. The density of states at the Fermi level, averaged over about 0.1 eV, is 1.71 per eV per atom."]}, "run_times": {"this_calculation": ["revPBE single point, 11 runs: from 3 s (8 atoms, 256 k-points, light settings) to 12 s (16 atoms, 128 k-points, spin-polarised, light settings) on 4 vCPUs (AMD EPYC), summing to 91 s.", "revPBE relaxation, 2 runs (8 atoms, 500 k-points, spin-polarised, 5 steps): 19 to 21 s each on 4 vCPUs (AMD EPYC).", "revPBE single point with band energies (8 atoms, 500 k-points, bands at 100 k-points): 10 s on 4 vCPUs (AMD EPYC).", "Together these used 9.4 vCPU-minutes."]}}